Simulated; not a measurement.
{"formula": "NaBaSb", "space_group": "P-62m", "property": "spin–orbit splittings at the band edges", "method": {"name": "r²SCAN with spin–orbit coupling", "program": "dft", "known_error": "In our tests on 11 semiconductors with no atom heavier than tellurium, r²SCAN's split-off energies were typically 5% under the measured ones (in Carrier and Wei, arXiv:cond-mat/0403409), while its gaps are usually too narrow, and its spin splittings have had only one test against measurement (Sakano et al., arXiv:1205.3005)."}, "notes": ["The bands, and so the gap, were made self-consistent with spin–orbit coupling, with no atom moved.", "The remaining notes are on the crystal's structure and ground state.", "Without spin–orbit coupling, a narrow gap in r²SCAN+rVV10 of a compound of Sb, Te, Hg or Tl can be too wide as well as too narrow."], "caution": "Some of these results are doubtful; see the notes after them.", "values": {"r²SCAN_gap_without_the_coupling_eV": 1.14, "r²SCAN_gap_with_the_coupling_eV": 1.05, "valence_top_at": "Γ", "conduction_bottom_at": "Γ", "valence_spin_splitting_meV": 0, "valence_spin_splitting_coefficient_α_eV_Å": "under 0.05", "conduction_spin_splitting_meV": 0, "conduction_spin_splitting_coefficient_α_eV_Å": "under 0.05"}, "structure": {"cell": {"a": 8.478, "c": 5.047}, "sites": [["Na", "3f", 0.2405, 0, 0], ["Ba", "3g", 0.5817, 0, 0.5], ["Sb", "1b", 0, 0, 0.5], ["Sb", "2c", "1/3", "2/3", 0]], "relaxed_in": "r²SCAN+rVV10", "starting_structure": "a calculated one from the Open Quantum Materials Database"}, "ground_state": {"method": "r²SCAN+rVV10", "program": "dft", "energy_above_hull_meV_per_atom": 0, "magnetic_order": "none"}, "notes_on_the_results": {"notes": ["Without the coupling, the valence edge at Γ has three levels within 261 meV. With it, the second pair of levels there lies 211 meV lower than the first, and the third 428 meV lower. The closest fit to one threefold level has a split-off energy of 264 meV. That doesn't count as a value, since without the coupling another level lies only 115 meV beyond them, and may be among those pairs.", "Without the coupling, the conduction edge isn't a threefold level that lies clear of the other bands, so it gets no split-off energy.", "Spins at the valence edge: the band's two branches lie within 1 meV of each other. Near Γ they have no splitting that is linear in k, or one with a coefficient under 0.05 eV Å.", "Spins at the conduction edge: the band's two branches lie within 1 meV of each other. Near Γ they have no splitting that is linear in k, or one with a coefficient under 0.05 eV Å.", "The remaining notes are on the crystal's structure and ground state.", "Only estimates put some other structures of this formula higher, so one may still be lower. They rest partly on a stored DFT result in the DFT code's r²SCAN, shifted by a fit to the scale of the DFT code's r²SCAN+rVV10, and partly on a structure that a learned potential relaxed, and DFT didn't."]}, "run_times": {"this_property": ["r²SCAN single point, 2 runs (9 atoms): 13 s (45 k-points) and 21 s (200 k-points) on 4 vCPUs (Intel Xeon).", "r²SCAN single point with band energies, 2 runs (9 atoms, 45 k-points): 11 s (bands at 3 k-points) and 32 s (bands at 45 k-points) on 4 vCPUs (Intel Xeon).", "r²SCAN+SOC single point with band energies (9 atoms, 45 k-points, with a search for the band edges over many further k-points): 43 s on 16 vCPUs (Intel Xeon).", "Together these used 17 vCPU-minutes."]}}